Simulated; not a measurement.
{"formula": "Ba2Pt2Au", "space_group": "Immm", "property": "Mössbauer parameters", "of": {"nucleus": "197Au"}, "method": {"name": "r²SCAN", "program": "dft", "known_error": "Those of linear gold(I) were 11 to 38% too small, and those of square-planar gold(III) up to 1.9 mm/s off, most of all where the measured one is near zero."}, "notes": ["Spin–orbit coupling is left out, which can move the gradients at and beside Pt and Au. In our tests it moved some heavy elements' by next to nothing, and Bi's in Bi₂Se₃ by over half.", "The line was fitted to shifts from −1.47 to +2.45 mm/s, so one outside that range may be further off."], "values": {"sites": {"Au": {"isomer_shift_mm_per_s": null, "quadrupole_splitting_mm_per_s": -4.39, "Vzz_1e21_V_per_m2": -37.6, "asymmetry": 0.8, "Vzz_axis": "along a"}}}, "structure": {"cell": {"a": 4.873, "b": 5.69, "c": 9.432}, "sites": [["Ba", "4i", 0, 0, 0.3063], ["Pt", "4g", 0, 0.2534, 0], ["Au", "2b", 0, 0.5, 0.5]], "relaxed_in": "r²SCAN", "starting_structure": "a calculated one from the Alexandria database"}, "ground_state": {"method": "r²SCAN", "program": "dft", "energy_above_hull_meV_per_atom": 49, "magnetic_order": "none"}, "notes_on_the_results": {"notes": ["The parameters are for atoms at rest. Velocities are for the γ ray of 77.3 keV. The splitting has the sign of eQVzz, for the ground level's tabulated quadrupole moment Q of +547 mb (Stone, IAEA, INDC(NDS)-0833, 2021).", "At Au the isomer shift comes out as +4.57 mm/s.", "By Löwdin's projections in the DFT code, Au's d orbitals hold 9.69 electrons, and dxy + dx²−y² − (dxz + dyz)/2 − dz² is +0.02, with z along the axis of Vzz. These counts move charge from anions to cations, so they compare only between sites with like neighbours, and to about 0.03 electron. A positive imbalance makes Vzz more positive, but uneven p orbitals, which aren't counted, often outweigh it.", "The isomer shift is against a source in Pt, from the density at the nucleus by a straight line that is fitted to the measured shifts of 12 sites. It misses those by nearly a fifth of their range, so the shift isn't given as a value."]}, "run_times": {"this_property": ["r²SCAN single point with electric field gradients (5 atoms, 3,456 k-points): 60 s on 4 vCPUs (Intel Xeon).", "r²SCAN single point with electric field gradients on a coarser k-mesh as a check (5 atoms, 1,568 k-points): 41 s on 4 vCPUs (Intel Xeon).", "r²SCAN single point (5 atoms, 720 k-points): 22 s on 4 vCPUs (AMD EPYC).", "Together these used 8.2 vCPU-minutes."]}}